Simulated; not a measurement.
{"formula": "Y3Al4", "space_group": "Cmcm", "property": "electric field gradients and quadrupole couplings", "method": {"name": "r²SCAN", "program": "dft", "known_error": "In our tests on 74 crystals, 83 quadrupole couplings of various elements lay typically 10% from the measured ones, and within 25% four times in five, though small ones can be far off."}, "notes": ["The gradients are for atoms at rest. Vzz is the tensor's principal value of largest size. A coupling is the size of eQVzz/h, for the isotope's tabulated quadrupole moment Q (Stone, IAEA, INDC(NDS)-0833, 2021). A site's number counts its element's sites in the structure's order."], "caution": "Some of these results are doubtful; see the notes after them.", "structure": {"cell": {"a": 4.27, "b": 11.043, "c": 13.968}, "sites": [["Y", "4c", 0, 0.0054, 0.25], ["Y", "8f", 0, 0.2877, 0.6022], ["Al", "4a", 0, 0, 0], ["Al", "4c", 0, 0.2877, 0.25], ["Al", "8f", 0, 0.4252, 0.0969]], "relaxed_in": "r²SCAN", "starting_structure": "a calculated one from the Alexandria database"}, "values": {"sites": {"Y1": {"Vzz_1e21_V_per_m2": 4.36, "asymmetry": 0.91}, "Y2": {"Vzz_1e21_V_per_m2": -1.82, "asymmetry": 0.03}, "Al1": {"Vzz_1e21_V_per_m2": 0.41, "asymmetry": 0.65, "Vzz_axis": "at 89° to its shortest bond (to Al)", "isotope": "27Al", "quadrupole_coupling_size_MHz": 1.45, "highest_NQR_line_MHz": 0.405}, "Al2": {"Vzz_1e21_V_per_m2": 0.84, "asymmetry": 0.5, "Vzz_axis": "along c", "isotope": "27Al", "quadrupole_coupling_size_MHz": 2.99, "highest_NQR_line_MHz": 0.858}, "Al3": {"Vzz_1e21_V_per_m2": -1.79, "asymmetry": 0.11, "Vzz_axis": "at 89° to its shortest bond (to Al)", "isotope": "27Al", "quadrupole_coupling_size_MHz": 6.35, "highest_NQR_line_MHz": 1.9}}}, "ground_state": {"method": "r²SCAN", "program": "dft", "energy_above_hull_meV_per_atom": 58, "magnetic_order": "none"}, "notes_on_the_results": {"notes": ["By Löwdin's projections, Al1's p orbital along the axis of Vzz holds 0.90 electrons, and the two across it 0.76 each on average; Al2's p orbital along the axis of Vzz holds 0.76 electrons, and the two across it 0.90 each on average; Al3's p orbital along the axis of Vzz holds 0.99 electrons, and the two across it 0.74 each on average. These counts move charge from anions to cations, so they compare only between sites with like neighbours, and to about 0.03 electron. In our tests such counts followed large changes of a gradient, but not always those of about 10%.", "At Y1 and Y2, a coarser mesh of k-points may change the gradient by up to a quarter, or by 0.04 × 10²¹ V/m² where it is small.", "Where the asymmetry is near 1, Vzz's sign and axis say little.", "The remaining notes are on the crystal's structure and ground state.", "Another structure of this formula, one from Alexandria in space group Immm, lies 32 meV per atom below the crystal."]}, "run_times": {"this_property": ["r²SCAN single point with electric field gradients, 2 runs (14 atoms): 4 s (288 k-points) and 7 s (648 k-points) on 16 vCPUs (AMD EPYC).", "r²SCAN single point (14 atoms, 288 k-points): 6 s on 16 vCPUs (AMD EPYC).", "Together these used 4.5 vCPU-minutes."]}}